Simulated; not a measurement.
{"formula": "Rb4PbCu3F12", "space_group": "Im-3m", "property": "electric field gradients and quadrupole couplings", "method": {"name": "r²SCAN+U (U = 3 eV on Cu)", "program": "dft", "known_error": "In our tests on 74 crystals, none a known magnet or with a U, 83 quadrupole couplings lay typically 10% from the measured ones, but small ones can be far off, and in four salts with nearly degenerate d orbitals Fe's Mössbauer splittings were mostly 1.6 to 3 times too large."}, "notes": ["The gradients are for atoms at rest. Vzz is the tensor's principal value of largest size. A coupling is the size of eQVzz/h, for the isotope's tabulated quadrupole moment Q (Stone, IAEA, INDC(NDS)-0833, 2021). A site's number counts its element's sites in the structure's order.", "Spin–orbit coupling is left out, which can move the gradients at and beside Pb. In our tests it moved some heavy elements' by next to nothing, and Bi's in Bi₂Se₃ by over half.", "The gradients are those of the magnetic state, whose order, uneven filling of the orbitals or slight distortion can give a site a gradient or an asymmetry that the structure's symmetry forbids. Where it makes a site's atoms differ, the largest is given. An NQR line leaves out the hyperfine field of that order, which would split it.", "The remaining notes are on the crystal's structure and ground state.", "In our tests on five chlorides and bromides, the gap in r²SCAN with a U was up to 1.5 eV too narrow. We have tested no fluoride, whose gap may be several eV too narrow.", "r²SCAN+U can choose the wrong magnetic order, or give one to a crystal that really has none.", "Where Cu is beyond divalent, the gap and the moments can be false: r²SCAN with a U gave both to LaCuO₃, whose films are paramagnetic metals (Wang et al., arXiv:2504.07369, 2025)."], "caution": "The crystal's structure or ground state is in some doubt; see the notes after the results.", "values": {"sites": {"Rb": {"Vzz_1e21_V_per_m2": 5.48, "asymmetry": 0.0, "isotope": "87Rb", "quadrupole_coupling_size_MHz": 17.7, "highest_NQR_line_MHz": 8.85}, "Pb": {"Vzz_1e21_V_per_m2": 0.0}, "Cu": {"Vzz_1e21_V_per_m2": 28.8, "asymmetry": 0.0, "Vzz_axis": "along ⟨100⟩ (towards a neighbouring F)", "isotope": "63Cu", "quadrupole_coupling_size_MHz": 153, "highest_NQR_line_MHz": 76.7}, "F1": {"Vzz_1e21_V_per_m2": 8.86, "asymmetry": 0.0}, "F2": {"Vzz_1e21_V_per_m2": 9.96, "asymmetry": 0.0}}}, "structure": {"cell": {"a": 8.519}, "sites": [["Rb", "8c", 0.25, 0.25, 0.25], ["Pb", "2a", 0, 0, 0], ["Cu", "6b", 0, 0.5, 0.5], ["F", "12d", 0.25, 0, 0.5], ["F", "12e", 0.278, 0, 0]], "relaxed_in": "r²SCAN+U (U = 3 eV on Cu)", "starting_structure": "a calculated one from the Alexandria database"}, "ground_state": {"method": "r²SCAN+U", "program": "dft", "energy_above_hull_meV_per_atom": 45, "magnetic_order": "antiferromagnetic"}, "notes_on_the_results": {"notes": ["Among the atoms of Cu, Vzz lies along 3 different directions.", "By Löwdin's projections, Cu's d orbitals hold 9.15 electrons, and dxy + dx²−y² − (dxz + dyz)/2 − dz² is +0.81, with z along the axis of Vzz. These counts move charge from anions to cations, so they compare only between sites with like neighbours, and to about 0.03 electron. A positive imbalance makes Vzz more positive, but uneven p orbitals, which aren't counted, often outweigh it.", "The remaining notes are on the crystal's structure and ground state.", "The electrons with a U may settle in several states, and this is the lowest that a search found in this cell."]}, "run_times": {"this_property": ["r²SCAN+U single point with electric field gradients (40 atoms, 54 k-points, spin-polarised): 27 s on 16 vCPUs (Intel Xeon).", "r²SCAN+U single point (40 atoms, 54 k-points, spin-polarised): 28 s on 16 vCPUs (Intel Xeon).", "Together these used 15 vCPU-minutes."]}}